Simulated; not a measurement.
{"formula": "In8Sn", "space_group": "I4/mmm", "property": "plasma frequency and Fermi velocity", "method": {"name": "r²SCAN", "program": "The DFT code and BoltzTraP2 26.3.1", "known_error": "In our tests on 28 metals, its plasma frequencies missed the measured ones by 13% in the median and were mostly too high, most of all in the magnets Fe and FeSn, at 1.7 and 2.6 times the measured."}, "notes": ["BoltzTraP2 interpolated the bands from 11146 irreducible k-points. The sums over the Fermi surface are at 300 K, without spin–orbit coupling. The plasma frequency is Drude's, unscreened. All electrons are taken to have one mean free path λ, which isn't calculated. Correlations that make electrons heavier are left out.", "The remaining notes are on the crystal's structure and ground state.", "r²SCAN puts grey tin, the reference for Sn, about 0.1 eV per atom too far below white tin, the metal (against the real difference in Mehl et al., arXiv:2010.07168). So a metal's formation energy can be about 0.1 eV too high for each Sn atom, as our fit to measured intermetallics also finds, with a wide scatter. That changes its energy above the hull only where elemental Sn is a competing phase."], "values": {"plasma_frequency_eV": 8.66, "rms_fermi_velocity_1e5_m_per_s": 13.6, "resistivity_times_mean_free_path_1e-16_ohm_m2": 9.4, "lowest_plasma_frequency_eV": 8.5, "highest_plasma_frequency_eV": 8.96, "resistivity_times_mean_free_path_along_best_axis_1e-16_ohm_m2": 8.81, "resistivity_times_mean_free_path_along_worst_axis_1e-16_ohm_m2": 9.73}, "structure": {"cell": {"a": 9.531, "c": 5.231}, "sites": [["In", "8h", 0.3337, 0.3337, 0], ["In", "8i", 0.3329, 0, 0], ["Sn", "2a", 0, 0, 0]], "relaxed_in": "r²SCAN", "starting_structure": "a calculated one from the Alexandria database"}, "ground_state": {"method": "r²SCAN", "program": "dft", "energy_above_hull_meV_per_atom": 37, "magnetic_order": "none"}, "notes_on_the_results": {"notes": ["The plasma frequency is 8.50 eV in the ab plane and 8.96 along c, with a root mean square of 8.66. On their own k-mesh, these sums have 0.41 states per eV and atom at the Fermi level.", "The resistivity times λ is 9.73 × 10⁻¹⁶ Ω m² in the ab plane and 8.81 along c, with a harmonic mean of 9.40."]}, "run_times": {"this_property": ["r²SCAN single point with band energies (9 atoms, 180 k-points, bands at 42 k-points): 14 s on 4 vCPUs (AMD EPYC).", "r²SCAN single point with band energies, 17 runs (9 atoms, 180 k-points): from 9 s (bands at 110 k-points) to 60 s (bands at 2,229 k-points) on 16 vCPUs (AMD EPYC), summing to 9.7 min.", "BoltzTraP2, band interpolation and Boltzmann transport, 5 runs (9 atoms): from 16 s (9 bands, 42 irreducible k-points) to 33 s (9 bands, 1,595 irreducible k-points) on 4 vCPUs (Intel Xeon), summing to 1.7 min.", "BoltzTraP2, band interpolation and Boltzmann transport, 2 runs (9 atoms, 9 bands): 2.5 min (4,001 irreducible k-points) and 11 min (11,146 irreducible k-points) on 32 vCPUs (AMD EPYC).", "Together these used 10 vCPU-hours."]}}